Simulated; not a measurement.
{"formula": "Ge2Sb2S5", "space_group": "P-3m1", "property": "Seebeck coefficient against doping and temperature", "of": {"carriers": "electrons"}, "method": {"name": "Boltzmann equation at a constant relaxation time, on r²SCAN's bands with spin–orbit coupling and without rVV10", "program": "The DFT code and BoltzTraP2 26.3.1", "known_error": "In our tests on six undoped semimetals at 300 K, it had the wrong sign in four, and missed the measured coefficients by 9 to 177 μV/K. In later tests with the DFT code on ScAs and WSi₂, whose bands overlap by over 1 eV, it had the right signs, and missed their small coefficients by up to 7 μV/K. In our tests on 18 doped crystals with gaps under 1 eV in r²SCAN, it missed 76 measured coefficients by 24 μV/K in the median, and nine in ten by under 100. Our checks add no k-points between the lines that a note describes, so a value can occasionally be off by several times what they show, above all where many bands cross near an edge, as in a supercell."}, "notes": ["Each mass is that of one parabolic band with as many electrons and the same conductivity or Seebeck coefficient. Those are of the electrons alone, and count the undoped crystal's own among them.", "The values without an axis are for grains of all orientations side by side.", "While one sign of carrier conducts, the coefficient depends on how the relaxation time changes with energy, and not on its length. The second set of values has scattering in proportion to the density of states, which in doped crystals missed measurements by more, nearly always falling short, and sometimes had the wrong sign. Among undoped semimetals it had the measured sign in CoSi, NbP, NbAs, TaAs and ScAs, but on r²SCAN's bands not in Fe₂VAl.", "Doping only moves the Fermi level in the static crystal's bands, which is crude at 10²¹ per cm³. Phonon drag and polarons are left out, and whether the crystal can be so doped or so heated isn't calculated."], "caution": "Some of these results are doubtful; see the notes after them.", "structure": {"cell": {"a": 3.788, "c": 16.532}, "sites": [["Ge", "2c", 0, 0, 0.3415], ["Sb", "2d", "1/3", "2/3", 0.1121], ["S", "1a", 0, 0, 0], ["S", "2d", "1/3", "2/3", 0.4127], ["S", "2d", "1/3", "2/3", 0.7969]], "relaxed_in": "r²SCAN+rVV10", "starting_structure": "a calculated one from the Alexandria database"}, "values": {"net_doping_per_cm3": [1e+18, 1e+19, 1e+20, 1e+21], "seebeck_coefficient_microvolt_per_K": {"300 K": [-19, -22, -51, -37], "600 K": [-46, -48, -64, -65], "900 K": [-53, -54, -66, -79]}, "seebeck_coefficient_with_scattering_by_density_of_states_microvolt_per_K": {"300 K": [-5, -7, -26, -33], "600 K": [-2, -4, -19, -48], "900 K": [0, -1, -11, -48]}, "seebeck_coefficient_by_axis_microvolt_per_K": {"a": {"300 K": [-12, -16, -52, -43], "600 K": [-47, -50, -69, -73], "900 K": [-59, -60, -73, -87]}, "c": {"300 K": [-39, -40, -46, 10], "600 K": [-40, -40, -42, 3], "900 K": [-19, -19, -23, -4]}}, "conductivity_over_relaxation_time_1e18_per_ohm_m_s": {"300 K": [9.1, 9.1, 10, 36], "600 K": [13, 13, 14, 35], "900 K": [17, 17, 18, 34]}, "conductivity_over_relaxation_time_by_axis_1e18_per_ohm_m_s": {"a": {"300 K": [10, 10, 11, 49], "600 K": [16, 16, 17, 47], "900 K": [21, 21, 23, 47]}, "c": {"300 K": [6.4, 6.5, 7.4, 12], "600 K": [7.2, 7.3, 7.8, 11], "900 K": [7.7, 7.8, 8.0, 9.8]}}, "undoped_seebeck_coefficient_microvolt_per_K": {"300 K": -18, "600 K": -46, "900 K": -53}, "undoped_seebeck_coefficient_with_scattering_by_density_of_states_microvolt_per_K": {"300 K": -5, "600 K": -2, "900 K": 1}, "undoped_seebeck_coefficient_by_axis_microvolt_per_K": {"a": {"300 K": -12, "600 K": -47, "900 K": -59}, "c": {"300 K": -39, "600 K": -40, "900 K": -19}}, "undoped_conductivity_over_relaxation_time_1e18_per_ohm_m_s": {"300 K": 9.1, "600 K": 13, "900 K": 17}, "undoped_conductivity_over_relaxation_time_by_axis_1e18_per_ohm_m_s": {"a": {"300 K": 10, "600 K": 16, "900 K": 21}, "c": {"300 K": 6.4, "600 K": 7.2, "900 K": 7.7}}, "undoped_carriers_of_each_sign_per_cm3": {"300 K": 8.5e+19, "600 K": 1.6e+20, "900 K": 2.5e+20}, "fermi_level_above_the_conduction_band_bottom_eV": {"300 K": [0.03, 0.03, 0.05, 0.21], "600 K": [0.02, 0.02, 0.04, 0.2], "900 K": [0.01, 0.01, 0.03, 0.19]}, "conductivity_mass_in_electron_masses": {"300 K": [0.51, 0.51, 0.53, 0.78], "600 K": [0.63, 0.63, 0.65, 0.82], "900 K": [0.73, 0.73, 0.74, 0.88]}, "seebeck_mass_in_electron_masses": {"300 K": [1.4, 1.4, 1.4, 1.3], "600 K": [1.4, 1.4, 1.4, 1.2], "900 K": [1.3, 1.3, 1.3, 1.1]}, "highest_power_factor_over_relaxation_time_1e10_W_per_m_K2_s": {"300 K": 8.6, "600 K": 17, "900 K": 22}, "doping_at_that_power_factor_per_cm3": {"300 K": 4e+20, "600 K": 7e+20, "900 K": 9e+20}, "seebeck_coefficient_at_that_power_factor_microvolt_per_K": {"300 K": -66, "600 K": -81, "900 K": -83}, "overlap_of_these_bands_eV": 0.06}, "ground_state": {"method": "r²SCAN+rVV10", "program": "dft", "energy_above_hull_meV_per_atom": 141, "magnetic_order": "none"}, "notes_on_the_results": {"notes": ["The undoped crystal's own electrons and holes change the coefficient by 10 μV/K or more up to 10²⁰ per cm³ at 300 K, up to 10²⁰ at 600 K and up to 10²¹ at 900 K, and the second set's often at heavier doping and lower temperature too. Those values hang on the overlap, and on giving electrons and holes the same relaxation time. r²SCAN can close a real gap. HSE06 gives these bands a gap of 0.07 eV.", "The bands have an overlap of 0.06 eV, against an overlap of 0.10 eV without spin–orbit coupling. A narrow gap or an overlap can change much with the method, and these results with it.", "The sums count the calculated bands' states within 1.2 eV of the band edges, with BoltzTraP2's limit on the Fermi function's argument (fd._FD_XMAX) set to 60. For the second set, our script finds the mean squared velocity at each energy in bins of 0.005 meV, on up to eight randomly shifted k-meshes.", "BoltzTraP2 interpolated the bands from 1,872 k-points that symmetry leaves distinct, and misses further points near the edges by about 1 meV. The crystal's lattice planes lie up to 16.5 Å apart, so each k-point near a band edge was put on a line of 16 across the zone, at right angles to those planes. As a check, the sums were repeated with lines of half as many, and with a Fourier series that is smoother from one line to the next, and on a coarser mesh of the interpolated bands, each time with other random shifts. That changes the given tables of Seebeck coefficients and conductivities by 1% or less, with a coefficient's size taken as at least 86 μV/K and at most 500.", "If the real crystal has a gap, even HSE06 may leave it too narrow or closed, since the structure was relaxed without one, which can move the bonds that set it.", "The undoped values hang on the overlap, and the coefficient above all on the assumption that electrons and holes have the same relaxation time. At 900 K the two sets disagree even in its sign, so the bands alone don't settle it.", "The highest power factor is sought among the dopings of 10¹⁷ to 10²¹ per cm³ that give the coefficient the carriers' own sign, and leave the Fermi level within 0.5 eV of the overlap. At 300, 600 and 900 K its coefficient is under 100 μV/K in size, so the carriers' own conduction of heat would leave a poor thermoelectric.", "The remaining notes are on the crystal's structure and ground state.", "The ground state's bands, in r²SCAN+rVV10, touch or overlap only slightly, and that functional can close a real gap."]}, "run_times": {"this_property": ["r²SCAN single point, 2 runs (9 atoms): 7 s (72 k-points) and 10 s (441 k-points) on 4 vCPUs (AMD EPYC).", "r²SCAN single point with band energies, 2 runs (9 atoms, 324 k-points): 11 s (bands at 143 k-points) and 11 s (bands at 440 k-points) on 16 vCPUs (AMD EPYC).", "r²SCAN single point with band energies, 2 runs (9 atoms, 324 k-points): 8 s (bands at 15 k-points) and 10 s (bands at 38 k-points) on 4 vCPUs (AMD EPYC).", "r²SCAN+SOC single point with band energies, 3 runs (9 atoms, 288 k-points): from 12 s (bands at 27 k-points) to 33 s (bands at 175 k-points) on 16 vCPUs (AMD EPYC), summing to 67 s.", "r²SCAN+SOC single point with band energies, 7 runs (9 atoms, 288 k-points): from 30 s to 2.0 min (both of those: bands at 228 k-points) on 16 vCPUs, summing to 7.7 min.", "BoltzTraP2, band interpolation and Boltzmann transport, 4 runs (9 atoms, 6 bands): from 10 s (944 irreducible k-points) to 72 s (1,872 irreducible k-points) on 4 vCPUs (AMD EPYC), summing to 3.1 min.", "Together these used 2.7 vCPU-hours."]}}